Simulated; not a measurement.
{"formula": "HoYCBr2", "space_group": "P3m1", "property": "effective masses", "method": {"name": "r²SCAN+rVV10 without spin–orbit coupling or phonons, as the bare bands' conductivity masses, averaged over each edge's carriers at 300 K", "program": "Our DFT code and BoltzTraP2 26.3.1", "known_error": "We have no test with 4f electrons in the core, and in our tests against HSE06 with spin–orbit coupling, r²SCAN's mean masses were 8% off for the electrons of 12 semiconductors and 13% off for the holes of nine, which were mostly too light."}, "notes": ["A carrier's mass is the harmonic mean over directions.", "The distance to the next band is the least at one k-point, among the states within 0.1 eV of the edge.", "Real 4f levels, which are left out, can lie within the gap, and then take the place of a band edge.", "Spin–orbit coupling splits a degenerate valence top, and can make the holes' density-of-states mass lighter.", "The remaining notes are on the crystal's structure and ground state.", "Ho is calculated as trivalent, with its 4f electrons held in the core, so their moment and levels are left out. Its PAW file is pslibrary's, regenerated with an added f projector that was set by agreement with VASP."], "caution": "The crystal's structure or ground state is in some doubt; see the notes after the results.", "structure": {"cell": {"a": 3.732, "c": 9.705}, "sites": [["Ho", "1a", 0, 0, 0], ["Y", "1b", "1/3", "2/3", 0.273], ["C", "1c", "2/3", "1/3", 0.1351], ["Br", "1a", 0, 0, 0.4714], ["Br", "1b", "1/3", "2/3", 0.8038]], "relaxed_in": "r²SCAN+rVV10", "starting_structure": "a calculated one from the Open Quantum Materials Database"}, "values": {"electron_mass_mₑ": 0.5, "electron_masses_by_direction_mₑ": {"in the ab plane": 0.36, "along c": 2.4}, "electron_density_of_states_mass_mₑ": 1.6, "effective_density_of_conduction_states_at_300_K_per_cm3": 5e+19, "conduction_bottom_at": "M", "distance_to_the_next_conduction_band_eV": 3.33, "hole_mass_mₑ": 1.9, "hole_masses_by_direction_mₑ": {"in the ab plane": 1.3, "along c": 24}, "hole_density_of_states_mass_mₑ": 5.2, "effective_density_of_valence_states_at_300_K_per_cm3": 3e+20, "valence_top_at": "Γ", "distance_to_the_next_valence_band_eV": 0.0}, "ground_state": {"method": "r²SCAN+rVV10", "program": "our DFT code", "energy_above_hull_meV_per_atom": 1, "magnetic_order_without_4f_moments": "none"}, "notes_on_the_results": {"notes": ["Two bands meet at the valence top, to within 5 meV.", "The remaining notes are on the crystal's structure and ground state.", "At its size, the gap in r²SCAN+rVV10 is typically 20 to 40% too narrow, by our tests, and can be under half the real one."]}, "run_times": {"this_property": ["Our DFT code, r²SCAN+rVV10 single point with band energies, 3 runs (5 atoms, 72 k-points): from 15 s (bands at 68 k-points) to 32 s (bands at 264 k-points) on 4 vCPUs (Intel Xeon), summing to 68 s.", "Our DFT code, r²SCAN+rVV10 single point with band energies, 2 runs (5 atoms, 72 k-points, bands at 320 k-points): 12 to 27 s each on 16 vCPUs (Intel Xeon).", "BoltzTraP2, band interpolation and Boltzmann transport (5 atoms, 3 bands, 551 irreducible k-points): 9 s on 4 vCPUs (AMD EPYC).", "Together these used 16 vCPU-minutes."]}}